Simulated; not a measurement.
{"formula": "YPaN2Se", "space_group": "I4mm", "property": "effective masses", "method": {"name": "r²SCAN without spin–orbit coupling or phonons, as the bare bands' conductivity masses, averaged over each edge's carriers at 300 K", "program": "The DFT code and BoltzTraP2 26.3.1", "known_error": "We have no test on f bands, whose masses depend strongly on the functional."}, "notes": ["A carrier's mass is the harmonic mean over directions.", "The distance to the next band is the least at one k-point, among the states within 0.1 eV of the edge.", "Spin–orbit coupling splits a degenerate valence top, and can make the holes' density-of-states mass lighter.", "In reality an actinide's 5f bands are much changed by spin–orbit coupling and by correlation, which are left out, so the figures for any edge that is made of them are only a rough guide.", "Coordinates of k are in the reciprocal axes of the conventional cell.", "The remaining notes are on the crystal's structure and ground state.", "Few compounds of Pa have been made, so a missing competing phase is likelier than usual.", "The gap in r²SCAN is typically 20 to 30% too narrow, by our tests.", "With spin–orbit coupling a gap in r²SCAN is usually too narrow, so it needn't be nearer the real one than the gap without."], "structure": {"cell": {"a": 3.889, "c": 12.154}, "sites": [["Y", "2a", 0, 0, 0], ["Pa", "2a", 0, 0, 0.3203], ["N", "4b", 0, 0.5, 0.4003], ["Se", "2a", 0, 0, 0.6567]], "relaxed_in": "r²SCAN", "starting_structure": "a calculated one from the Alexandria database"}, "values": {"electron_mass_mₑ": 1.7, "electron_masses_by_direction_mₑ": {"in the ab plane": 1.5, "along c": 2.5}, "electron_density_of_states_mass_mₑ": 1.7, "effective_density_of_conduction_states_at_300_K_per_cm3": 5.5e+19, "conduction_bottom_at": "zone-boundary point k = (0, 0, 1)", "distance_to_the_next_conduction_band_eV": 0.17, "hole_mass_mₑ": 0.71, "hole_masses_by_direction_mₑ": {"in the ab plane": 0.59, "along c": 1.2}, "hole_density_of_states_mass_mₑ": 1.8, "effective_density_of_valence_states_at_300_K_per_cm3": 6.2e+19, "valence_top_at": "Γ", "distance_to_the_next_valence_band_eV": 0.0}, "ground_state": {"method": "r²SCAN", "program": "dft", "energy_above_hull_meV_per_atom": 0, "magnetic_order": "none"}, "notes_on_the_results": {"notes": ["Two bands meet at the valence top, to within 5 meV."]}, "run_times": {"this_property": ["r²SCAN single point with band energies, 7 runs (5 atoms, 100 k-points): from 6 s (bands at 1 k-point) to 27 s (bands at 320 k-points) on 4 vCPUs, summing to 95 s.", "BoltzTraP2, band interpolation and Boltzmann transport (5 atoms, 6 bands, 675 irreducible k-points): 35 s on 4 vCPUs (Intel Xeon).", "Together these used 8.7 vCPU-minutes."]}}